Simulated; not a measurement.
{"series": "Permittivity and gap: rutile TiO₂ with 1 Al for Ti in 8 formula units, made neutral, in the lowest arrangement found, as a (110) film clamped to the lattice of IrO₂", "what_changes": "what makes it neutral", "about": "These values are gathered from the members' own records, and the series may have further members that aren't given here. A pair of members is compared in the methods that have both. The methods disagree on it if two put it in opposite orders, each by more than any stated margin, and it's otherwise too close to tell if one is within that margin. Signs are counted likewise. A percentage is null where the mean size is within the margin. Agreement between methods doesn't show that they're right.", "quantities": [{"quantity": "1000 over the static permittivity normal to the film", "methods_and_checks": ["DFT in VASP at 0 K, in small ordered cells, from structures that the learned potential PET-MAD proposed. Each functional has its own relaxations. A ferroelectric cell's permittivity is that of one frozen domain. So a dopant or strain that makes it more polar can lower it here, and yet raise it at room temperature, by bringing the Curie point nearer. No such permittivity has a check against measurements. Of the checks against measurements that bear on such cells, r²SCAN+rVV10 passed 1 and missed 4, as the members' records say. It missed the check of changes with doping and alloying. A doped cell is one arrangement in one shape of cell, either of which can decide the sign of a change. Undoped rutile TiO₂ is much too soft here. Its permittivity in r²SCAN+rVV10 is about 270 along a and 440 along c, against a measured 90 and 167 at room temperature, and 115 and 251 at 4 K (Samara and Peercy). So it probably turns polar too readily with strain or dopants. In PBEsol even the stress-free crystal distorts, by its vibration at (½, ½, ¼), which the real one doesn't."], "agreement": {"margin": 0.4, "all methods": {"on_each_pair's_order": {"agree": 0, "disagree": 1, "too_close_to_tell": 2}}, "LDA against r²SCAN+rVV10": {"on_each_pair's_order": {"agree": 0, "disagree": 0, "too_close_to_tell": 3}, "mean_difference": 1.23, "mean_absolute_difference_as_percent_of_the_mean_size": 12.1}}}, {"quantity": "1000 over the mean static permittivity", "methods_and_checks": ["DFT in VASP at 0 K, in small ordered cells, from structures that the learned potential PET-MAD proposed. Each functional has its own relaxations. A ferroelectric cell's permittivity is that of one frozen domain. So a dopant or strain that makes it more polar can lower it here, and yet raise it at room temperature, by bringing the Curie point nearer. No such permittivity has a check against measurements. Of the checks against measurements that bear on such cells, r²SCAN+rVV10 passed 1 and missed 4, as the members' records say. It missed the check of changes with doping and alloying. A doped cell is one arrangement in one shape of cell, either of which can decide the sign of a change. Undoped rutile TiO₂ is much too soft here. Its permittivity in r²SCAN+rVV10 is about 270 along a and 440 along c, against a measured 90 and 167 at room temperature, and 115 and 251 at 4 K (Samara and Peercy). So it probably turns polar too readily with strain or dopants. In PBEsol even the stress-free crystal distorts, by its vibration at (½, ½, ¼), which the real one doesn't."], "agreement": {"margin": 0.4, "all methods": {"on_each_pair's_order": {"agree": 2, "disagree": 0, "too_close_to_tell": 1}}, "LDA against r²SCAN+rVV10": {"on_each_pair's_order": {"agree": 2, "disagree": 0, "too_close_to_tell": 1}, "mean_difference": 0.933, "mean_absolute_difference_as_percent_of_the_mean_size": 8.2}}}, {"quantity": "the permittivity between fields of ±1 MV/cm normal to the film", "methods_and_checks": ["DFT in VASP at 0 K, in small ordered cells, from structures that the learned potential PET-MAD proposed. Each functional has its own relaxations. Of the checks against measurements that bear on such cells, r²SCAN+rVV10 passed none and missed 1, as the members' records say. A doped cell is one arrangement in one shape of cell, either of which can decide the sign of a change."], "agreement": {"margin": 2.8, "all methods": {"on_each_pair's_order": {"agree": 2, "disagree": 0, "too_close_to_tell": 1}}, "LDA against r²SCAN+rVV10": {"on_each_pair's_order": {"agree": 2, "disagree": 0, "too_close_to_tell": 1}, "mean_difference": -9.97, "mean_absolute_difference_as_percent_of_the_mean_size": 8.1}}}, {"quantity": "the gap, in eV", "methods_and_checks": ["DFT in VASP at 0 K, in small ordered cells, from structures that the learned potential PET-MAD proposed. Each functional has its own relaxations, but for the hybrids and any G₀W₀, which are on the r²SCAN+rVV10 structures. Of the checks against measurements that bear on such cells, HSE06 passed 1 and missed none, as the members' records say. A doped cell is one arrangement in one shape of cell, either of which can decide the sign of a change."], "agreement": {"margin": 0.02, "all methods": {"on_each_pair's_order": {"agree": 3, "disagree": 0}}, "LDA against r²SCAN+rVV10": {"on_each_pair's_order": {"agree": 3, "disagree": 0}, "mean_difference": -0.363, "mean_absolute_difference_as_percent_of_the_mean_size": 14.3}, "HSE06 against r²SCAN+rVV10": {"on_each_pair's_order": {"agree": 3, "disagree": 0}, "mean_difference": 1.19, "mean_absolute_difference_as_percent_of_the_mean_size": 46.9}, "dielectric-dependent hybrid against r²SCAN+rVV10": {"on_each_pair's_order": {"agree": 3, "disagree": 0}, "mean_difference": 0.987, "mean_absolute_difference_as_percent_of_the_mean_size": 38.8}}}]}